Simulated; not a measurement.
{"formula": "Li4Ni3Cr3Te2O16", "space_group": "Cm", "property": "orbital make-up of the electronic states", "method": {"name": "r²SCAN+U (U = 2.4 eV on Ni and 1 eV on Cr), with Löwdin's projections of the states", "program": "our DFT code", "known_error": "In our tests on eleven compounds of Cr to Ni, VASP's U, which acts on other orbitals than our DFT code's, gave the d states 1 to 9 points more of the valence edge, in one made the lowest empty state another band's, and moved the d states' centre up by up to 0.4 eV and the anion's p down by up to 0.6 in the five where those were compared, while another choice of orbitals often changes a share by 10 to 60% of itself."}, "notes": ["Our DFT code projects the states on free atoms' orbitals, made orthogonal by Löwdin's method, and our own script averages over energy, so counts and shares are approximate.", "A shell's centre is the mean energy of the middle 80% of its filled states, over all its element's atoms, and its marks are the means around their 10% and 90% points. Its count includes its share of the bonds, so a formally empty shell has one too.", "What a shell has below the lowest energy that is counted, as in the 2s bands of N, O and F, is left out, so its count can be short.", "Energies are from the Fermi level, and states are counted down to −12 eV, or −17 for Te 5s. A shell may have gaps between its marks, so its centre is a mean and needn't be a level. Weight in a distant band can pull a mark far out, and the centre too.", "The U lowers the filled states of the shell that it acts on and raises the empty ones, so these figures depend on its size.", "Densities of states are of both spins, and are converged to about 5%, except beside narrow peaks and in dips. Those at the Fermi level are averaged over about 0.1 eV, so beside a steep edge they take in its tail.", "The rest of the states lies in shells that aren't named, such as most elements' outer s, or in no orbital, as between the atoms. Most metals' empty p shells aren't projected on, so their neighbours' counts and shares take in part of that weight.", "These states are calculated without spin–orbit coupling, which would split Te 5p.", "The remaining notes are on the crystal's structure and ground state.", "r²SCAN+U can choose the wrong magnetic order, or give one to a crystal that really has none."], "caution": "The crystal's structure or ground state is in some doubt; see the notes after the results.", "structure": {"cell": {"a": 10.144, "b": 5.852, "c": 9.523, "beta": 90.85}, "sites": [["Li", "2a", 0, 0, 0], ["Li", "2a", 0.0029, 0, 0.5049], ["Li", "2a", 0.3352, 0, 0.5811], ["Li", "2a", 0.6672, 0, 0.0795], ["Ni", "2a", 0.1689, 0, 0.2776], ["Ni", "4b", 0.0833, 0.256, 0.7778], ["Cr", "2a", 0.8269, 0, 0.7756], ["Cr", "4b", 0.4125, 0.2452, 0.2768], ["Te", "2a", 0.3291, 0, 0.0046], ["Te", "2a", 0.6636, 0, 0.5064], ["O", "2a", 0.1665, 0, 0.9026], ["O", "2a", 0.3381, 0, 0.3804], ["O", "2a", 0.4795, 0, 0.146], ["O", "2a", 0.5187, 0, 0.637], ["O", "2a", 0.6714, 0, 0.8798], ["O", "2a", 0.8279, 0, 0.3944], ["O", "2a", 0.9938, 0, 0.1867], ["O", "2a", 0.9937, 0, 0.6908], ["O", "4b", 0.0821, 0.2557, 0.3992], ["O", "4b", 0.2455, 0.2814, 0.6379], ["O", "4b", 0.2621, 0.2256, 0.1405], ["O", "4b", 0.4102, 0.2439, 0.8996]], "relaxed_in": "r²SCAN+U (U = 2.4 eV on Ni and 1 eV on Cr)", "starting_structure": "a calculated one from the Materials Project"}, "values": {"filled_shells": {"Ni 3d": {"electrons_per_atom": 8.2, "centre_eV": -3.42, "lower_mark_eV": -5.9, "upper_mark_eV": -1.6}, "Cr 3d": {"electrons_per_atom": 4.1, "centre_eV": -2.85, "lower_mark_eV": -6.0, "upper_mark_eV": -0.6}, "Te 5s": {"electrons_per_atom": 0.8, "centre_eV": -11.13, "lower_mark_eV": -11.3, "upper_mark_eV": -8.1}, "Te 5p": {"electrons_per_atom": 1.3, "centre_eV": -7.03, "lower_mark_eV": -7.6, "upper_mark_eV": -4.4}, "O 2p": {"electrons_per_atom": 5.1, "centre_eV": -4.01, "lower_mark_eV": -6.8, "upper_mark_eV": -1.8}}, "states_at_the_fermi_level_per_eV_per_atom": 0.15, "mean_states_per_eV_per_atom_in_ranges_from_the_fermi_level": {"−1.5 to 0 eV": 0.3, "−0.3 to 0 eV": 0.17, "0 to 0.3 eV": 0.094, "0 to 1.5 eV": 0.024}, "shares_at_the_fermi_level_percent": {"O 2p": 51, "Cr 3d": 29, "Ni 3d": 14, "the rest": 6}, "states_at_the_fermi_level_per_eV_per_atom_of_its_element": {"Ni 3d": 0.19, "Cr 3d": 0.4, "Te 5s": 0.003, "Te 5p": 0.003, "O 2p": 0.13}}, "ground_state": {"method": "r²SCAN+U", "program": "our DFT code", "energy_above_hull_meV_per_atom": 19, "magnetic_order": "ferrimagnetic", "kind_of_order_is_decided_in_this_method": false}, "notes_on_the_results": {"notes": ["Within 1.5 eV of the Fermi level the density of states, per eV and atom and averaged over about 0.1 eV, is highest (0.60) at −1.35 eV. Unaveraged, it is under 0.002, as in a gap or a very light band, from about +0.53 to +1.58 eV.", "The remaining notes are on the crystal's structure and ground state.", "The magnetic order is undecided, since the lowest states are too close to rank with confidence.", "The electrons with a U may settle in several states, and this is the lowest that a search found in this cell.", "The ground state's Fermi level lies about 0.5 eV below a gap of about 1.1 eV, with 1 hole between them for every 28 atoms.", "The crystal comes out as a metal with its U, which suits insulators: a U favours moments, and an order of charges or orbitals that would open a gap can be missed."]}, "run_times": {"this_property": ["Our DFT code, r²SCAN+U single point with density of states (28 atoms, 196 k-points, 1,183-point k-mesh for the density of states, spin-polarised): 8.5 min on 16 vCPUs (Intel Xeon)."]}}